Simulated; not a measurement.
{"material": "amorphous Y₀.₆Dy₀.₄O₁.₂₉N₀.₁₄ on GaN", "family": "amorphous insulators on GaN and silicon carbide", "design": {"channel": "GaN", "host": "Y", "guest": "Dy", "share": 0.4, "nitrogen": 0.1}, "what": "one cell of amorphous Y₀.₆Dy₀.₄O₁.₂₉N₀.₁₄", "formula": "Dy16Y24N6O51", "method": "Quenched from the melt with the learned potential PET-MAD, which also gave the vibrations, and relaxed with its cell in r²SCAN (our DFT code). The gap with vibrations is from one snapshot, so its difference from the gap at rest is noisy. A gap is at Γ. It passes over one filled level for every 20 anions, and up to as many empty ones that are spread over fewer than ten atoms. The optical permittivity is from r²SCAN in VASP.", "check_against_measurements": {"summary": "Barriers for holes were compared with 18 photoemission values from three groups, mostly of simple oxides on GaN. A change of insulator within one group's values was 0.63 eV off, against 1.03 eV for predicting no change, but among the metal oxides alone it was hardly better than predicting no change. Barriers for electrons failed the same check (1.6 eV off, no better than no change), and oxynitrides, the interface's own dipole and the other properties are unchecked.", "properties": {"barrier for holes": {"bar": "missed, with an error in a change of 0.63 eV, where 0.5 was allowed and predicting no change gives 1.03", "least_change_taken_as_resolved": "0.65 eV"}}, "failed": {"barrier for electrons": "an error in a change of 1.63 eV, against a bar of 0.50 and 1.60 for predicting no change"}}, "known_limit": "Against 12 measured cases on GaN and SiC, ten of this method's conduction edges were within about 0.8 eV, as often high as low. MgO's was about 3 eV too low, and that of an oxide of Al and Ti 1.5 eV too high. So a change in the barrier for electrons between insulators was no better than predicting none. Where our DFT code holds a lanthanide's 4f shell in the core, it uses pslibrary's PAW files with an added f projector. That projector was set by agreement with VASP, so a repeat in VASP isn't wholly independent.", "caveats": ["The learned potential treated Dy as Y. DFT has Dy with its 4f shell in the core, so the edges leave out any 4f levels.", "By our own rule, a cell is partly crystallised if its cations' strongest Bragg peak is over half a perfect crystal's. Glassy ones have 0.15 to 0.4 of it, and some lie between.", "The hybrid's gaps of these glasses can miss those of real films by about 2 eV either way. Silica's is 9.9 eV against a measured 8.9 (Afanas'ev and Stesmans, 2000), and MgO's barriers on GaN are 2.3 eV for holes and 0.1 for electrons, against a measured 1.2 and 2.8 (Supardan and colleagues, 2019)."], "quench_ps": 14.1, "partly_crystallised": true, "density_g_cm3": 6.165, "optical_permittivity_zz": 4.043, "gap_ev": {"r2scan": 2.982, "hse06": 3.807, "dielectric_dependent_pbe0": 4.51, "dielectric_dependent_pbe0_with_vibrations": 4.374}, "cations": {"Dy": {"anions_around": 6.125, "median_bond_angstrom": 2.278}, "Y": {"anions_around": 5.958, "median_bond_angstrom": 2.287}}, "largest_force_left_ev_angstrom": 0.044, "structure_from_learned_potential": {"lattice_angstrom": [[11.499, 0.0, 0.0], [0.0, 11.499, 0.0], [0.0, 0.0, 11.499]], "sites_fractional": [["O", 0.2292, 0.744, 0.4862], ["Y", 0.6322, 0.8437, 0.0914], ["N", 0.1839, 0.8001, 0.9876], ["O", 0.1684, 0.2751, 0.2842], ["Y", 0.8594, 0.352, 0.9156], ["Y", 0.3258, 0.9208, 0.0455], ["N", 0.9563, 0.8098, 0.4283], ["Y", 0.0569, 0.6682, 0.3508], ["O", 0.7514, 0.6231, 0.5783], ["O", 0.4699, 0.813, 0.9729], ["Dy", 0.0878, 0.3908, 0.4357], ["O", 0.2529, 0.4904, 0.489], ["Y", 0.1457, 0.883, 0.8101], ["O", 0.6921, 0.0052, 0.1915], ["O", 0.172, 0.0509, 0.1203], ["Dy", 0.3709, 0.6626, 0.8719], ["Dy", 0.8142, 0.1711, 0.1677], ["Y", 0.1129, 0.1565, 0.9447], ["O", 0.52, 0.8182, 0.2521], ["Dy", 0.8498, 0.7849, 0.5891], ["O", 0.671, 0.2882, 0.2288], ["O", 0.9597, 0.3203, 0.5636], ["Y", 0.8527, 0.625, 0.0963], ["Dy", 0.3621, 0.1048, 0.7617], ["N", 0.5406, 0.6745, 0.7632], ["O", 0.2042, 0.0055, 0.3818], ["O", 0.7274, 0.4235, 0.78], ["O", 0.7329, 0.1427, 0.6727], ["O", 0.9949, 0.7403, 0.1631], ["Y", 0.5778, 0.294, 0.391], ["Y", 0.6036, 0.8478, 0.8204], ["O", 0.218, 0.0141, 0.6468], ["Dy", 0.1518, 0.6369, 0.0805], ["N", 0.459, 0.2968, 0.0897], ["N", 0.2233, 0.2636, 0.7886], ["O", 0.748, 0.4732, 0.0401], ["O", 0.4279, 0.1835, 0.3376], ["O", 0.7522, 0.9051, 0.7088], ["O", 0.0152, 0.4978, 0.2828], ["Y", 0.5784, 0.4363, 0.1415], ["Y", 0.312, 0.3701, 0.64], ["Dy", 0.1292, 0.4348, 0.8652], ["Dy", 0.5721, 0.145, 0.0176], ["O", 0.6625, 0.1219, 0.4233], ["O", 0.2028, 0.3046, 0.034], ["O", 0.445, 0.2092, 0.606], ["Y", 0.3892, 0.8246, 0.592], ["O", 0.0123, 0.5596, 0.5233], ["Y", 0.0727, 0.1827, 0.6507], ["Y", 0.605, 0.2849, 0.7092], ["O", 0.6801, 0.3672, 0.5393], ["O", 0.4579, 0.9668, 0.4778], ["O", 0.7487, 0.7338, 0.2224], ["O", 0.7338, 0.7188, 0.9731], ["O", 0.9352, 0.0141, 0.2064], ["O", 0.4901, 0.952, 0.7105], ["O", 0.9592, 0.2433, 0.0556], ["Y", 0.6512, 0.5652, 0.8876], ["Dy", 0.0651, 0.1103, 0.3123], ["O", 0.0084, 0.5067, 0.0251], ["O", 0.1985, 0.2555, 0.5281], ["O", 0.7027, 0.8608, 0.4553], ["Dy", 0.5334, 0.0103, 0.3038], ["O", 0.9213, 0.245, 0.3123], ["O", 0.4992, 0.5203, 0.9795], ["Y", 0.8194, 0.0594, 0.8341], ["O", 0.2381, 0.5197, 0.7393], ["Dy", 0.3226, 0.1132, 0.4785], ["Y", 0.836, 0.1982, 0.4863], ["O", 0.0333, 0.7975, 0.6742], ["Y", 0.0552, 0.3644, 0.1566], ["O", 0.2617, 0.0218, 0.8979], ["O", 0.7479, 0.2004, 0.9651], ["O", 0.996, 0.9803, 0.909], ["Y", 0.6176, 0.7072, 0.3615], ["O", 0.6683, 0.9777, 0.9454], ["Dy", 0.5738, 0.5621, 0.6163], ["O", 0.9629, 0.2017, 0.816], ["Y", 0.8625, 0.4698, 0.6283], ["O", 0.4441, 0.0453, 0.1316], ["O", 0.2626, 0.5332, 0.9687], ["O", 0.9642, 0.4688, 0.7852], ["O", 0.5279, 0.518, 0.3154], ["Y", 0.3167, 0.2004, 0.1761], ["Dy", 0.1504, 0.6403, 0.6275], ["Y", 0.8342, 0.8911, 0.3123], ["Dy", 0.0992, 0.9138, 0.5128], ["O", 0.4798, 0.6823, 0.4992], ["Dy", 0.3809, 0.3672, 0.9366], ["O", 0.2774, 0.7637, 0.735], ["O", 0.4937, 0.2077, 0.8574], ["O", 0.4772, 0.4298, 0.7167], ["Y", 0.6309, 0.0033, 0.5775], ["Dy", 0.0397, 0.9105, 0.08], ["O", 0.2262, 0.6496, 0.2499], ["Y", 0.3479, 0.6042, 0.3779], ["N", 0.9795, 0.0725, 0.5045]]}, "structure_after_r2scan": {"lattice_angstrom": [[11.383, 0.384, 0.2], [0.384, 11.507, -0.065], [0.2, -0.065, 11.602]], "sites_fractional": [["O", 0.2363, 0.7518, 0.4824], ["Y", 0.6313, 0.8412, 0.0933], ["N", 0.1971, 0.7991, 0.9868], ["O", 0.1609, 0.2783, 0.2872], ["Y", 0.846, 0.3343, 0.9108], ["Y", 0.3268, 0.9255, 0.0463], ["N", 0.9665, 0.8214, 0.4237], ["Y", 0.0646, 0.6714, 0.3489], ["O", 0.7408, 0.6241, 0.5584], ["O", 0.4765, 0.811, 0.9759], ["Dy", 0.0891, 0.3988, 0.4377], ["O", 0.244, 0.5007, 0.4848], ["Y", 0.1534, 0.8839, 0.8079], ["O", 0.7006, 0.9981, 0.1861], ["O", 0.1708, 0.0534, 0.1181], ["Dy", 0.3804, 0.6683, 0.8804], ["Dy", 0.8134, 0.1676, 0.1649], ["Y", 0.1138, 0.1586, 0.9438], ["O", 0.5295, 0.8224, 0.2616], ["Dy", 0.8626, 0.7725, 0.5773], ["O", 0.6624, 0.2789, 0.2274], ["O", 0.9526, 0.334, 0.5611], ["Y", 0.8568, 0.6204, 0.0981], ["Dy", 0.3634, 0.1048, 0.7598], ["N", 0.5534, 0.6687, 0.7718], ["O", 0.2124, 0.0075, 0.3796], ["O", 0.7139, 0.4194, 0.7749], ["O", 0.7328, 0.1392, 0.6728], ["O", 0.994, 0.7483, 0.1648], ["Y", 0.5655, 0.2983, 0.3908], ["Y", 0.6115, 0.8427, 0.8169], ["O", 0.2362, 0.0014, 0.6405], ["Dy", 0.1605, 0.6374, 0.0807], ["N", 0.4563, 0.2964, 0.087], ["N", 0.2163, 0.2601, 0.7896], ["O", 0.7521, 0.4674, 0.0465], ["O", 0.4248, 0.184, 0.3369], ["O", 0.7592, 0.8973, 0.7022], ["O", 0.0116, 0.5037, 0.2923], ["Y", 0.5735, 0.4293, 0.142], ["Y", 0.3026, 0.3705, 0.6416], ["Dy", 0.1167, 0.4371, 0.8722], ["Dy", 0.5709, 0.1382, 0.0136], ["O", 0.6667, 0.1214, 0.4231], ["O", 0.1984, 0.3056, 0.036], ["O", 0.4437, 0.2074, 0.6057], ["Y", 0.3861, 0.8352, 0.5906], ["O", 0.9961, 0.5867, 0.5393], ["Y", 0.0646, 0.1948, 0.6493], ["Y", 0.5974, 0.2835, 0.7054], ["O", 0.6659, 0.3644, 0.5388], ["O", 0.4671, 0.9685, 0.4781], ["O", 0.7535, 0.725, 0.2287], ["O", 0.7396, 0.7139, 0.978], ["O", 0.94, 0.0166, 0.212], ["O", 0.4946, 0.947, 0.7084], ["O", 0.9555, 0.2499, 0.0511], ["Y", 0.6574, 0.5637, 0.8971], ["Dy", 0.066, 0.1121, 0.312], ["O", 0.0214, 0.5166, 0.0387], ["O", 0.1973, 0.2626, 0.53], ["O", 0.7142, 0.861, 0.4523], ["Dy", 0.5414, 0.0139, 0.304], ["O", 0.9131, 0.2484, 0.3061], ["O", 0.4987, 0.5195, 0.982], ["Y", 0.8207, 0.0459, 0.8283], ["O", 0.1962, 0.5082, 0.7272], ["Dy", 0.3225, 0.1128, 0.4782], ["Y", 0.8302, 0.2087, 0.4834], ["O", 0.0386, 0.8132, 0.6713], ["Y", 0.0428, 0.3652, 0.1624], ["O", 0.2649, 0.0189, 0.894], ["O", 0.7472, 0.1867, 0.968], ["O", 0.9974, 0.9777, 0.912], ["Y", 0.6318, 0.7141, 0.3801], ["O", 0.6697, 0.9694, 0.9405], ["Dy", 0.5708, 0.5562, 0.6223], ["O", 0.9576, 0.1915, 0.8131], ["Y", 0.8594, 0.4812, 0.6393], ["O", 0.4477, 0.0418, 0.1306], ["O", 0.262, 0.5348, 0.9502], ["O", 0.941, 0.4662, 0.8051], ["O", 0.5144, 0.4891, 0.3209], ["Y", 0.3175, 0.2047, 0.1758], ["Dy", 0.154, 0.6501, 0.6216], ["Y", 0.8418, 0.8829, 0.2987], ["Dy", 0.1007, 0.9218, 0.5109], ["O", 0.4818, 0.6793, 0.5031], ["Dy", 0.3808, 0.3696, 0.9338], ["O", 0.2847, 0.7517, 0.7331], ["O", 0.4926, 0.2024, 0.8548], ["O", 0.4587, 0.4328, 0.7234], ["Y", 0.6361, 0.0034, 0.5761], ["Dy", 0.044, 0.9133, 0.0784], ["O", 0.2344, 0.6437, 0.2466], ["Y", 0.3544, 0.6069, 0.3796], ["N", 0.9891, 0.0905, 0.5053]]}, "run_times": ["r²SCAN and HSE06 on the channel's crystal in our DFT code (4 atoms): 11 s on 16 vCPUs (Intel Xeon).", "melt, quench and vibrations of the glass with PET-MAD, 6 runs (97 atoms): 1,072 to 1,913 s each on 4 vCPUs (AMD EPYC, Intel Xeon).", "r²SCAN relaxation of the glass in our DFT code, 6 runs (97 atoms): 138 to 640 s each on 16 vCPUs (AMD EPYC, Intel Xeon).", "levels of the glass in our DFT code, once with HSE06 and twice with dielectric-dependent PBE0, 6 runs (97 atoms): 222 to 451 s each on 16 vCPUs (AMD EPYC, Intel Xeon).", "melt and quench of the insulator on the channel with PET-MAD, 10 runs (281 atoms): 1,366 to 1,872 s each on 16 vCPUs (AMD EPYC, Intel Xeon).", "r²SCAN relaxation of the stack in our DFT code, 10 runs (371 atoms): 379 to 1,293 s each on 16 vCPUs (AMD EPYC, Intel Xeon)."]}